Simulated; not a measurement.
{"formula": "Sc3TiTa3N8", "space_group": "R-3m", "property": "band gap", "method": {"name": "HSE06, without phonons or spin–orbit coupling, but for the values that name the coupling", "program": "dft", "known_error": "In our tests HSE06 closed several narrow gaps, of up to 0.3 eV, and an optical one of 0.75 eV. A zero can also be false where the real crystal has a lower symmetry."}, "notes": ["The calculation keeps the crystal's symmetry, so it could miss a gap that needs orbitals or charges to order, or atoms to pair."], "values": {"band_gap_eV": 0.0, "band_gap_with_spin_orbit_eV": 0.0}, "structure": {"cell": {"a": 6.133, "c": 15.44}, "sites": [["Sc", "9d", 0.5, 0, 0.5], ["Ti", "3a", 0, 0, 0], ["Ta", "9e", 0.5, 0, 0], ["N", "6c", 0, 0, 0.2514], ["N", "18h", 0.162, 0.838, 0.0758]], "relaxed_in": "r²SCAN", "starting_structure": "a calculated one from the Alexandria database"}, "ground_state": {"method": "r²SCAN", "program": "dft", "energy_above_hull_meV_per_atom": 62, "band_gap_eV": 0.0, "band_gap_with_spin_orbit_eV": 0.0, "magnetic_order": "none"}, "notes_on_the_results": {"notes": ["When HSE06 is made self-consistent with spin–orbit coupling, there is still no gap."]}, "run_times": {"this_property": ["HSE06 single point with band energies (15 atoms, 108 k-points, bands at 6 k-points): 56 s on 16 vCPUs (Intel Xeon).", "HSE06 single point (15 atoms, 108 k-points): 29 s on 16 vCPUs (Intel Xeon).", "r²SCAN+SOC single point with band energies (15 atoms, 196 k-points, with a search for the band edges over many further k-points): 23 s on 16 vCPUs (Intel Xeon).", "HSE06+SOC single point with band energies (15 atoms, 108 k-points, bands at 3 k-points): 4.2 min on 32 vCPUs (Intel Xeon).", "Together these used 2.7 vCPU-hours."]}}